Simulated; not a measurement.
{"series": "The residual resistivity of Mo3Al (A15) as it loses its order", "what_changes": "the long-range chemical order, and lastly the lattice", "about": "These values are gathered from the members' own records, and the series may have further members that aren't given here. A pair of members is compared in the methods that have both. The methods disagree on it if two put it in opposite orders, each by more than any stated margin, and it's otherwise too close to tell if one is within that margin. Signs are counted likewise. A percentage is null where the mean size is within the margin. Agreement between methods doesn't show that they're right.", "quantities": [{"quantity": "the residual resistivity, in µΩ·cm", "methods_and_checks": [{"for": ["an order of 0.89", "an order of 0.75", "an order of 0.50", "an order of 0.00"], "about": "The Kubo–Greenwood formula on plane-wave DFT in VASP, with our own extrapolation from an added scattering rate η to none, in three random supercells of about 200 sites, with their atoms at rest after relaxations by a learned potential and then PBEsol. The cells' scatter leaves a value unsure by several per cent or more, in all the methods alike, so close members' order is unsure. We didn't calculate whether a crystal would hold so much disorder. We compared about 680 of our results with about 3 defects for each 100 sites, in PBEsol, with the dilute limit by another method and program, which they needn't match exactly. In hosts with ample carriers, about 530 defects with no spin gave a median of 0.99 times that limit, with four fifths between 0.78 and 1.22 times, and all between 0.3 and 2.5. Another 70 weak scatterers, whose limit is under 5 µΩ·cm, gave 0.8 to 2.3 times, and 34 that were run with spin 0.2 to 1.9. In semimetals and other hosts with few carriers, 46 gave 0.1 to 3.3 times. That leaves out the cases that we call unresolved and ten whose guests lay in another place, and no larger amount was compared. The functionals share these errors, so their spread is no bound on them. This method narrowly passed its lab check on crystals. r²SCAN (or PBEsol, for three with moments) was off by a factor of 1.32 on average, where our limit for passing is 1.35, against the measured residual resistivities of 21 crystals with 2 to 26% of vacancies or solutes. It gave 0.6 to 1.3 times the measured value, but 3.5 times for one nitride whose perfect crystal is unstable. It put in the right order all ten pairs that differ only in amount, and whose measured values differ by over 20%. None had interstitials or exchanged atoms, and none was of NiAl, TiN, Ru, Mo, Rh or Ir."}, {"for": ["amorphous"], "about": "The Kubo–Greenwood formula on plane-wave DFT in VASP, with our own extrapolation from an added scattering rate η to none, in three glasses of about 140 atoms that a learned potential quenched, with their atoms at rest after relaxations by a learned potential and then PBEsol. The cells' scatter leaves a value unsure by several per cent or more, in all the methods alike, so close members' order is unsure. We haven't tested the size of the glass's cell, or the speed of its quench. This method missed its lab check on glasses. r²SCAN (or PBEsol, for one with moments) was off by a factor of 1.5 on average, where our limit for passing is 1.35, against the measured resistivities of 14 amorphous alloys of transition metals with Si, Al or N. It was too low for 12 of them, and sevenfold too low for the richest in Si. It also put two of Ti with Si in the wrong order, among three pairs that differ only in composition. All were of two elements, only one had N, and none had Cu, Ru, Rh, Ir, B, C, O or two transition metals."}], "members": [{"member": "an order of 0.89", "r²SCAN": 102.0, "PBEsol": 103.0, "LDA": 103.0}, {"member": "an order of 0.75", "r²SCAN": 118.0, "PBEsol": 116.0, "LDA": 116.0}, {"member": "an order of 0.50", "r²SCAN": 109.0, "PBEsol": 106.0, "LDA": 105.0}, {"member": "an order of 0.00", "r²SCAN": 109.0, "PBEsol": 105.0, "LDA": 104.0}, {"member": "amorphous", "note": "A glass began to crystallise in its first quench, and was cooled again faster.", "r²SCAN": 138.0, "PBEsol": 131.0, "LDA": 129.0}], "agreement": {"margin": 2.0, "all methods": {"on_each_member's_sign": {"agree": 5, "disagree": 0}, "on_each_pair's_order": {"agree": 7, "disagree": 0, "too_close_to_tell": 3}}, "PBEsol against r²SCAN": {"on_each_member's_sign": {"agree": 5, "disagree": 0}, "on_each_pair's_order": {"agree": 8, "disagree": 0, "too_close_to_tell": 2}, "mean_difference": -3.0, "mean_absolute_difference_as_percent_of_the_mean_size": 3.0, "mean_absolute_difference_in_changes_between_members_as_percent_of_their_mean_size": 22.2}, "LDA against r²SCAN": {"on_each_member's_sign": {"agree": 5, "disagree": 0}, "on_each_pair's_order": {"agree": 7, "disagree": 0, "too_close_to_tell": 3}, "mean_difference": -3.8, "mean_absolute_difference_as_percent_of_the_mean_size": 3.6, "mean_absolute_difference_in_changes_between_members_as_percent_of_their_mean_size": 28.4}}}]}